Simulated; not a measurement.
{"formula": "CaPtZn3", "space_group": "Cmcm", "property": "Bader charges", "method": {"name": "r²SCAN, with Bader's analysis of the density", "program": "our DFT code", "known_error": "In our tests on over 100 crystals, our DFT code's and VASP's mean charges of an element differed by 0.01 e in the median, and by about 0.3 e at most, in perchlorates, where our DFT code's match a calculation with all the electrons."}, "notes": ["Sites are numbered by element in the order of the structure's list, and are given only where an element's atoms differ by 0.05 e or more.", "A Bader charge is not an oxidation state: in a salt it's usually smaller, and in an alloy it also counts how the atoms share the space.", "Our own script averages the atoms' charges, and gives any maximum of the density on a bond between two like atoms of a non-metal or metalloid to those atoms.", "Electrons between the atoms, as in an electride, count as an atom's unless the density has a maximum there.", "The values leave out spin–orbit coupling."], "structure": {"cell": {"a": 5.864, "b": 11.008, "c": 5.755}, "sites": [["Ca", "4c", 0, 0.2466, 0.25], ["Pt", "4c", 0, 0.8665, 0.25], ["Zn", "4c", 0, 0.6422, 0.25], ["Zn", "8e", 0.2568, 0, 0]], "relaxed_in": "r²SCAN", "starting_structure": "a calculated one from the Alexandria database"}, "values": {"mean_charges_e": {"Ca": 1.45, "Pt": -1.43, "Zn": -0.01}, "charges_of_unlike_sites_e": {"Zn1": -0.24, "Zn2": 0.11}, "mean_basin_volumes_Å3": {"Ca": 13.9, "Pt": 28.0, "Zn": 17.0}}, "ground_state": {"method": "r²SCAN", "program": "our DFT code", "energy_above_hull_meV_per_atom": 50, "magnetic_order": "none"}, "run_times": {"this_property": ["Our DFT code, r²SCAN single point with Bader charges (10 atoms, 504 k-points): 39 s on 4 vCPUs (AMD EPYC)."]}}